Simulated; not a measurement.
{"formula": "Ca5Si2N6", "space_group": "C2/c", "property": "band gap under pressure", "method": {"name": "r²SCAN, from cells of slightly less and more volume with the shape and atoms relaxed, at 0 K", "program": "dft", "known_error": "In our tests of r²SCAN on nine mostly stiff crystals without moments, the gap's dE/d ln V was on average 1.0 eV from the measured one and its dE/dP 7 meV per GPa, though a soft crystal's error per GPa can be many times that."}, "notes": ["The remaining notes are on the crystal's structure and ground state.", "The gap in r²SCAN is typically 20 to 30% too narrow, by our tests."], "caution": "Some of these results are doubtful; see the notes after them.", "values": {"gap_slope_with_pressure_meV_per_GPa": 48.0, "gap_slope_with_log_volume_eV": -4.99, "least_direct_gap_slope_with_log_volume_eV": null, "hydrostatic_bulk_modulus_GPa": 104}, "structure": {"cell": {"a": 9.788, "b": 6.029, "c": 12.696, "beta": 100.23}, "sites": [["Ca", "4e", 0, 0.119, 0.25], ["Ca", "8f", 0.0646, 0.2399, 0.9989], ["Ca", "8f", 0.1534, 0.4142, 0.7163], ["Si", "8f", 0.2233, 0.37, 0.4241], ["N", "8f", 0.0584, 0.4566, 0.3727], ["N", "8f", 0.1511, 0.0419, 0.6478], ["N", "8f", 0.2242, 0.0689, 0.4376]], "relaxed_in": "r²SCAN", "starting_structure": "a calculated one from the Materials Project"}, "ground_state": {"method": "r²SCAN", "program": "dft", "energy_above_hull_meV_per_atom": 0, "band_gap_eV": 2.67, "magnetic_order": "none"}, "notes_on_the_results": {"notes": ["With 2% less and more volume (steps of 0.02 in ln V), and the shape and atoms relaxed, the pressure changes by +2.17 and −1.99 GPa, which is a bulk modulus of 104 GPa. Each 1% of volume changes a by 0.29%, b by 0.40% and c by 0.27%, and the angles too.", "The r²SCAN gap changes by +99 meV when squeezed and by −101 meV when stretched, so dE/d ln V is −4.99 eV and dE/dP is 48.0 meV per GPa.", "The least direct gap changes by +9 meV when squeezed and by −93 meV when stretched. Those make no single slope. The squeezed side alone gives a dE/d ln V of −0.45 eV and the stretched side −4.66, and neither counts as a result."]}, "run_times": {"this_property": ["r²SCAN relaxation in a fixed cell, 7 runs (26 atoms, 120 k-points): from 13 s (1 step) to 32 s (5 steps) on 16 vCPUs (AMD EPYC), summing to 2.8 min.", "r²SCAN single point with band energies, 3 runs (26 atoms, 30 k-points, bands at 32 k-points): 8 to 13 s each on 16 vCPUs (AMD EPYC), summing to 30 s.", "Together these used 52 vCPU-minutes."]}}